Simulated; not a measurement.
{"formula": "LaSe", "space_group": "Fm-3m", "property": "pair of antisites", "of": {"defect": "La and Se on each other's sites", "ends_as": "another defect, in which an exchanged atom lies far from the site that it was given", "charge": 0}, "method": {"name": "r²SCAN+rVV10 supercell, relaxed in a fixed cell", "program": "dft", "known_error": "It wasn't checked against measurement; in our tests larger cells changed it by up to 0.52 eV, and may change it by more where the two atoms aren't neighbours or leave their sites."}, "notes": ["Two nearby atoms of unlike elements, from among La and Se, were exchanged in a supercell of 54 atoms that repeats every 12.9 Å, and all atoms were relaxed in the fixed cell."], "structure": {"cell": {"a": 6.08}, "sites": [["La", "4a", 0, 0, 0], ["Se", "4b", 0.5, 0.5, 0.5]], "relaxed_in": "r²SCAN+rVV10", "starting_structure": "a measured one from the Crystallography Open Database"}, "values": {"energy_to_exchange_two_nearby_atoms_eV": 9.42}, "ground_state": {"method": "r²SCAN+rVV10", "program": "dft", "energy_above_hull_meV_per_atom": 0, "magnetic_order": "none"}, "notes_on_the_results": {"notes": ["The cheapest pair that stays exchanged is La–Se (5.27 Å), whose exchange takes 9.42 eV.", "The exchanged Se ends 1.6 Å from the site that it was given, so the energy is that of what the swap turns into, and not of a plain pair of antisites. The distances that shorten by 0.4 Å or more, to under 3.6 Å, are 3 La–Se from 4.30 to 2.90 Å. In all, 1 Se and 1 La move by 0.6 to 1.6 Å.", "The final run's finer k-points lowered the swap's energy by 0.10 eV, which is included. A learned potential (PET-OMat) gave DFT its first guess. It also pushed the atoms around this pair to look for other minima, and the lowest that it reached in that way led DFT to the same energy as another starting structure. La–Se (3.04 Å) doesn't count, since on relaxing one of the two atoms goes back to its own site. The relaxation kept any symmetry that the pair has, which may be all that stops its atoms from going back."]}, "run_times": {"this_property": ["The learned potential PET-OMat, relaxations of a supercell with an antisite pair, 2 runs (54 atoms, 1 defect position): 18 to 41 s each on 16 vCPUs.", "r²SCAN+rVV10 relaxation in a fixed cell, 4 runs (54 atoms, 16 k-points): from 45 s (5 steps) to 2.2 min (8 steps) on 16 vCPUs (AMD EPYC), summing to 5.8 min.", "r²SCAN+rVV10 single point, 2 runs (2 atoms): 5 s (432 k-points) and 8 s (15×15×15 k-mesh) on 4 vCPUs (AMD EPYC).", "r²SCAN+rVV10 single point (54 atoms, 5×5×5 k-mesh): 2.2 min on 16 vCPUs (AMD EPYC).", "Together these used 2.4 vCPU-hours.", "Its runs, timed or not, include those on the perfect crystal."]}}